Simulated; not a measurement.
{"property": "core-level binding energies and their shifts (XPS)", "surface": "bare RuAl(110)", "species": "AcOH (acetic acid), adsorbed whole. 1 of its C is bonded to 1 Ru of the surface; 1 of its O is bonded to 1 Al and 1 Ru of the surface; 1 of its O is bonded to 1 Ru of the surface.", "structure_from": "r²SCAN+rVV10 in our DFT code relaxed it, after a search with a learned potential. It's the lowest structure found in which the adsorbate stays whole, and its reactions, which may lead lower, weren't searched for. In that functional it lies at -1.07 eV from the clean slab and the free adsorbate.", "series": ["Core levels after adsorption of the carboxylic acids, RCOOH, on bare RuAl(110), changing the group R", "Core levels after adsorption of AcOH on bare silicides and aluminides, changing the compound"], "slab": "The slab was cut from the bulk crystal, with 4 atomic layers. The lowest 2 are held at the bulk's places. Here its cell has 32 Ru, 32 Al, 2 C, 2 O and 4 H in all, on 1.00 nm², which makes 1.00 of the added species per nm².", "definition": "A binding energy is the energy that takes one electron out of that atom's core shell, with the other electrons relaxed and the nuclei held, as in the main line of an X-ray photoelectron spectrum (XPS). It counts from the Fermi level. For a shift from a gas, the clean face's work function is added. A shift is this line less the other, so that a positive one is a higher binding energy. Its initial-state part is the change in the depth of the shell's Kohn–Sham level without a hole, and its final-state part is the rest, which is negative where the hole is better screened. Satellites, multiplets and vibrations are left out.", "method": "Plane-wave PAW DFT in VASP 6.6.1, in r²SCAN, RPBE and PBEsol, all on that one structure, with a cutoff of 450 eV, real-space projectors, Gaussian smearing of 0.15 eV, a Γ-centred 3×3 mesh, and the Coulomb kernel cut off across the vacuum. The PAW files are Ru, Al_GW, C, O and H. Each energy is the difference of two self-consistent total energies, with and without the hole (ΔSCF). The hole is spherical and has no spin, and the rest of the core is frozen. The runs have no spin. The electron goes to the Fermi level. Our own classical correction, for a charge and its mirror image with the calculated dipole, takes out the repulsion of the hole's periodic images. Charges are Bader's, from critic2, and count the hole's own. They're only a rough guide to a shift, since a hole makes its atom's basin swell, and the border between two atoms of one element moves easily. So a species' gain of Bader electrons overstates what the hole draws from the slab, most of all where its atom is bonded to the surface. A bond here is a distance within about 0.4 Å of the sum of two covalent radii.", "scale": "The calculation gives only differences, so each functional is made to match one measured line of each element, which no shift depends on: O 1s at 539.9 eV in H2O gas (as given by Ozaki et al., 2016); C 1s at 290.84 eV in CH4 gas (as given by Wang and Chong, 2025); Ru 3d5/2 at 280 eV from the Fermi level in ruthenium (as given by the X-Ray Data Booklet); Al 2p3/2 at 72.7 eV from the Fermi level in aluminium (as given by Preobrajenski et al., 2021).", "known_errors": "Our lab check was on faces of metals, clean and with atoms or small molecules. r²SCAN missed 19 measured shifts of the substrate's own top atoms by 0.07 eV on average, or 20% of their mean size (RPBE by 0.06 eV and PBEsol by 0.06 eV), and by 0.1 at most, and had the right sign in 15 of the 15 of 0.2 eV or more. It missed 34 binding energies by 0.20 eV on average, or 0.05% (RPBE by 0.26 eV and PBEsol by 0.27 eV), and by 0.7 at most. In a change of those from one species or surface to another it missed by 0.29 eV, or 23% of the changes' mean size. That met our own marks. It had no case like this one, with such a species on this sort of substrate, so these values' errors may be larger. The scale of Ru and Al is set in a metallic crystal, and carries over to other materials less well. On such scales r²SCAN's binding energies of gases were off from measurements by -0.1 to +0.1 eV for Sn, -1.2 to -0.3 eV for Ti, -1.1 to -0.3 eV for Cr, +0.3 to +0.4 eV for Fe and +0.2 to +0.9 eV for Co (at most 0.3%), and no other element was tested. A distance between such a line and another element's has that error too, and shifts between like compounds should be surer. On the molecules by which we chose the PAW files, r²SCAN's shifts differed on average from those of all-electron PySCF, whose whole core relaxes, by 0.03 eV for O (2%; 8 molecules; 0.05 eV in the final-state part alone), 0.05 eV for C (1%; 10 molecules; 0.03 eV in the final-state part alone), 0.34 eV for Ru (5%; 3 molecules; 0.07 eV in the final-state part alone) and 0.15 eV for Al (6%; 6 molecules; 0.09 eV in the final-state part alone). In tests on Al, Cu or Ru, a line moved by 0.02 eV on average and 0.07 at most with the holes twice as far apart, at the same coverage (6 holes, in PBEsol); by 0.01 eV on average and 0.02 at most with a finer k-mesh (6 holes, in PBEsol); by 0.04 eV on average and 0.14 at most with a cutoff of 600 eV and exact projectors (6 holes, in r²SCAN). At the top of a tall species the holes' distance moved one by 0.11 eV. No thicker slab of a metal was tested. No shift of a surface species from a free molecule was checked against measurements, and such a one also has the error of the face's vacuum level. The lines are for this coverage, and include the field of the species in the other cells. In three PBEsol tests outside metals, a quarter of the coverage moved a line by 0.14 to 0.37 eV, or 14 to 27% of the species' change to the vacuum level. A line also depends on its structure: bonds 0.02 Å shorter moved one molecule's Hf 4f by 0.22 eV.", "substrate": {"about": "Its own lines are of a hole in a supercell of 128 atoms of the bulk crystal, at the slab's calculated lattice. The scales' crystals have lattices of their own, so even a pure metal's line can differ a little from the one that sets its scale.", "binding_energy_eV": {"Ru 3d5/2": {"r²SCAN": 278.67, "RPBE": 278.71, "PBEsol": 278.68}, "Al 2p3/2": {"r²SCAN": 71.62, "RPBE": 71.71, "PBEsol": 71.67}}, "clean_face's_work_function_eV": {"r²SCAN": 4.75, "RPBE": 4.58, "PBEsol": 4.8}, "work_function_with_the_species_in_r²SCAN_eV": 4.08}, "lines": [{"line": "O 1s", "atom": "O1", "which_is": "O in AcOH, bonded to C, and to Al and Ru of the surface", "atoms_like_it_with_itself": 1, "bond_lengths_ang": {"C": [1.35], "surface Al": [1.93], "surface Ru": [2.21]}, "height_over_the_clean_face's_outermost_heavy_atom_ang": 1.6, "binding_energy_eV": {"r²SCAN": 531.47, "RPBE": 531.48, "PBEsol": 531.65}, "shifts": [{"from": "free AcOH's O bonded to C", "eV": {"RPBE": -2.03, "PBEsol": -1.81}, "final-state_part_in_r²SCAN_eV": -3.96}], "in_r²SCAN": {"bader_charge_without_and_with_the_hole_e": [-1.29, -0.82], "species'_gain_of_bader_electrons_with_the_hole": 0.61, "correction_for_the_hole's_images_already_included_eV": 0.0}}, {"line": "C 1s", "atom": "C2", "which_is": "C in AcOH, bonded to 2 O and C, and to Ru of the surface", "atoms_like_it_with_itself": 1, "bond_lengths_ang": {"O": [1.35, 1.44], "C": [1.5], "surface Ru": [2.09]}, "height_over_the_clean_face's_outermost_heavy_atom_ang": 2.0, "binding_energy_eV": {"r²SCAN": 286.84, "RPBE": 286.81, "PBEsol": 286.97}, "shifts": [{"from": "free AcOH's C bonded to 2 O and C", "eV": {"r²SCAN": -3.68, "RPBE": -3.58, "PBEsol": -3.4}, "initial-state_part_in_r²SCAN_eV": 0.6, "final-state_part_in_r²SCAN_eV": -4.28}], "in_r²SCAN": {"bader_charge_without_and_with_the_hole_e": [0.94, -0.01], "species'_gain_of_bader_electrons_with_the_hole": 0.84, "correction_for_the_hole's_images_already_included_eV": -0.01}}, {"line": "O 1s", "atom": "O3", "which_is": "O in AcOH, bonded to H and C, and to Ru of the surface", "atoms_like_it_with_itself": 1, "bond_lengths_ang": {"H": [0.97], "C": [1.44], "surface Ru": [2.25]}, "height_over_the_clean_face's_outermost_heavy_atom_ang": 2.2, "binding_energy_eV": {"r²SCAN": 533.18, "RPBE": 533.17, "PBEsol": 533.26}, "shifts": [{"from": "free AcOH's O bonded to H and C", "eV": {"r²SCAN": -2.21, "RPBE": -2.27, "PBEsol": -2.08}, "initial-state_part_in_r²SCAN_eV": 1.17, "final-state_part_in_r²SCAN_eV": -3.38}], "in_r²SCAN": {"bader_charge_without_and_with_the_hole_e": [-1.18, -0.8], "species'_gain_of_bader_electrons_with_the_hole": 0.6, "correction_for_the_hole's_images_already_included_eV": -0.02}}, {"line": "C 1s", "atom": "C4", "which_is": "C in AcOH, bonded to 3 H and C", "atoms_like_it_with_itself": 1, "bond_lengths_ang": {"H": [1.09, 1.09, 1.1], "C": [1.5]}, "height_over_the_clean_face's_outermost_heavy_atom_ang": 3.2, "binding_energy_eV": {"r²SCAN": 285.06, "RPBE": 285.1, "PBEsol": 285.07}, "shifts": [{"from": "free AcOH's C bonded to 3 H and C", "eV": {"r²SCAN": -1.77, "RPBE": -1.82, "PBEsol": -1.7}, "initial-state_part_in_r²SCAN_eV": 0.59, "final-state_part_in_r²SCAN_eV": -2.36}], "in_r²SCAN": {"bader_charge_without_and_with_the_hole_e": [0.01, -1.11], "species'_gain_of_bader_electrons_with_the_hole": 0.54, "correction_for_the_hole's_images_already_included_eV": -0.1}}, {"line": "Ru 3d5/2", "atom": "Ru5", "which_is": "surface Ru bonded to 6 Al and 4 Ru, and to C and O of the species", "atoms_like_it_with_itself": 1, "bond_lengths_ang": {"Al": [2.54, 2.55, 2.59, 2.68, 2.72, 2.73], "Ru": [2.9, 2.98, 3.04, 3.05], "species C": [2.09], "species O": [2.21]}, "height_over_the_clean_face's_outermost_heavy_atom_ang": 0.1, "binding_energy_eV": {"r²SCAN": 279.12, "RPBE": 279.13, "PBEsol": 279.11}, "shifts": [{"from": "the substrate's own line", "eV": {"r²SCAN": 0.46, "RPBE": 0.43, "PBEsol": 0.43}, "initial-state_part_in_r²SCAN_eV": 0.44, "final-state_part_in_r²SCAN_eV": 0.02}], "in_r²SCAN": {"bader_charge_without_and_with_the_hole_e": [-1.19, -1.17], "correction_for_the_hole's_images_already_included_eV": 0.0}}, {"line": "Al 2p3/2", "atom": "Al6", "which_is": "surface Al bonded to 6 Ru and 2 Al, and to O of the species", "atoms_like_it_with_itself": 1, "bond_lengths_ang": {"Ru": [2.53, 2.58, 2.59, 2.6, 2.67, 2.68], "Al": [2.95, 2.96], "species O": [1.93]}, "height_over_the_clean_face's_outermost_heavy_atom_ang": 0.1, "binding_energy_eV": {"r²SCAN": 72.3, "RPBE": 72.37, "PBEsol": 72.33}, "shifts": [{"from": "the substrate's own line", "eV": {"r²SCAN": 0.68, "RPBE": 0.66, "PBEsol": 0.66}, "initial-state_part_in_r²SCAN_eV": 0.75, "final-state_part_in_r²SCAN_eV": -0.07}], "in_r²SCAN": {"bader_charge_without_and_with_the_hole_e": [1.94, 0.74], "correction_for_the_hole's_images_already_included_eV": 0.0}}, {"line": "Ru 3d5/2", "atom": "Ru7", "which_is": "surface Ru bonded to 6 Al and 4 Ru, and to O of the species", "atoms_like_it_with_itself": 1, "bond_lengths_ang": {"Al": [2.52, 2.58, 2.58, 2.61, 2.62, 2.67], "Ru": [2.9, 2.98, 3.0, 3.0], "species O": [2.25]}, "height_over_the_clean_face's_outermost_heavy_atom_ang": 0.0, "binding_energy_eV": {"r²SCAN": 278.64, "RPBE": 278.68, "PBEsol": 278.68}, "shifts": [{"from": "the substrate's own line", "eV": {"r²SCAN": -0.02, "RPBE": -0.03, "PBEsol": -0.01}, "initial-state_part_in_r²SCAN_eV": 0.1, "final-state_part_in_r²SCAN_eV": -0.12}], "in_r²SCAN": {"bader_charge_without_and_with_the_hole_e": [-1.54, -1.41], "correction_for_the_hole's_images_already_included_eV": 0.0}}], "agreement_of_the_functionals": {"shifts_whose_sign_they_agree_on": 6, "shifts_whose_sign_they_disagree_on": 0, "other_shifts_within_0.1_eV_of_zero_in_one_or_more": 1, "their_mean_span": "0.13 eV, or 8% of the shifts' mean size"}, "clean_face's_top_atoms'_binding_energies_in_r²SCAN_eV": ["Ru bonded to 6 Al and 4 Ru, 0.0 Å deep: 278.53", "Al bonded to 6 Ru and 4 Al, 0.0 Å deep: 71.71", "Al bonded to 8 Ru and 6 Al, 2.1 Å deep: 71.68", "Ru bonded to 8 Al and 6 Ru, 2.1 Å deep: 278.81"], "structure": {"about": "In Å, with z along the outward normal. The atoms with lines are numbered, and the rest of the species and the slab's nearest atoms follow.", "cell_ang": [[11.907, 0.0, 0.0], [-5.954, 8.42, 0.0], [0.0, 0.0, 21.0]], "atoms": ["O1 0.00 0.00 0.00", "C2 0.26 1.26 0.42", "O3 1.68 1.40 0.58", "C4 -0.49 1.72 1.63", "Ru5 -0.52 1.53 -1.50", "Al6 0.90 -0.74 -1.54", "Ru7 2.38 1.49 -1.56", "H -0.14 1.17 2.51", "H -1.55 1.54 1.49", "H -0.34 2.79 1.79", "H 1.87 2.27 0.97", "Al 3.85 3.54 -1.61", "Ru 2.40 -2.77 -1.61", "Al 0.88 3.64 -1.66", "Al -2.09 3.54 -1.62", "Ru -0.59 -0.63 -3.64", "Al 0.89 1.47 -3.67", "Al 3.86 -0.63 -1.60", "Ru -0.61 -2.83 -1.64", "Ru 2.37 -0.63 -3.68", "Al 3.88 1.46 -3.70", "Al -2.12 -0.67 -1.64", "Al -2.10 1.47 -3.72", "Al 0.90 -2.74 -3.71", "Ru -0.61 3.56 -3.69", "Ru 2.38 3.56 -3.71", "Ru 5.37 1.46 -1.61", "Ru -3.56 1.43 -1.61"]}, "run_times": ["the ground state of a slab in VASP, in PBEsol and then RPBE and then r²SCAN (72 atoms): 636 s on 16 vCPUs (Intel Xeon).", "a core hole of a slab in VASP, in PBEsol and then RPBE and then r²SCAN, 7 runs (72 atoms): 708 to 1,268 s each on 16 vCPUs (AMD EPYC, Intel Xeon)."]}